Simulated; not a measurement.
{"material": "amorphous Ga₃₂Si₂₈W₂₀Zn₂₀ oxide", "nominal_atomic_percent": {"Ga": 11.27, "O": 64.79, "Si": 9.86, "W": 7.04, "Zn": 7.04}, "how_its_cells_were_made": "The learned potential PET-MAD-S 1.6 cooled 6 melts of about 100 atoms (starting temperature 3400 to 4300 K) at 75 to 96 K/ps, with its pressure corrected to DFT's, to 45% of their starting temperature, and then to 300 K in a few ps. VASP, in r²SCAN+rVV10 without spin, then relaxed each glass's atoms and volume at 0 K. Springs kept the hot anions from pairing. So fast a quench leaves more disorder than a real glass has, and the composition may really crystallise or unmix.", "cell": "Number 1 of 6. One cell's values scatter about the glass's.", "atoms_in_the_cell": {"Ga": 12, "O": 66, "Si": 10, "W": 7, "Zn": 7}, "structure": {"method": "A learned potential's quench, last relaxed in r²SCAN+rVV10 by our DFT code.", "cubic_cell_side_angstrom": 11.251, "positions_angstrom": {"Ga": [[6.48, 0.16, 7.22], [11.22, 9.13, 9.27], [8.3, 3.37, 4.1], [1.46, 8.24, 0.22], [2.97, 6.63, 1.73], [6.39, 2.71, 1.79], [4.37, 4.19, 3.44], [6.43, 7.86, 10.6], [4.13, 9.6, 0.77], [9.5, 7.04, 10.93], [3.2, 9.19, 8.82], [7.62, 9.64, 1.07]], "O": [[6.71, 4.57, 1.49], [1.1, 5.56, 9.02], [0.19, 9.26, 7.44], [7.84, 7.42, 5.47], [6.54, 1.39, 5.98], [10.94, 1.21, 6.7], [9.58, 4.21, 7.8], [2.48, 7.35, 3.29], [9.65, 9.16, 4.62], [0.92, 2.14, 8.96], [3.0, 11.03, 8.23], [1.82, 9.86, 1.1], [1.15, 4.19, 6.39], [0.49, 0.97, 0.99], [3.72, 3.35, 8.59], [2.94, 7.6, 5.88], [6.71, 8.47, 8.87], [8.15, 8.21, 0.01], [0.2, 2.3, 4.36], [8.03, 4.42, 10.34], [3.41, 7.95, 0.5], [5.93, 9.11, 0.61], [4.11, 7.83, 8.17], [4.97, 3.25, 5.13], [2.55, 3.99, 3.87], [9.22, 2.03, 9.59], [6.46, 9.72, 6.53], [5.0, 3.74, 10.91], [1.7, 8.76, 9.65], [11.07, 10.34, 2.71], [9.25, 5.79, 0.97], [8.99, 8.69, 7.24], [4.59, 0.71, 4.34], [4.88, 5.79, 4.22], [1.33, 6.46, 0.85], [5.74, 6.23, 10.77], [9.59, 0.45, 4.41], [6.77, 7.35, 2.95], [4.7, 2.72, 2.4], [7.91, 2.43, 0.82], [4.45, 10.74, 2.09], [7.49, 4.96, 4.43], [5.49, 0.66, 8.63], [8.38, 10.2, 2.57], [7.93, 11.05, 11.07], [6.93, 2.19, 3.59], [2.53, 1.83, 6.0], [7.33, 6.28, 7.78], [2.14, 0.39, 3.04], [9.18, 2.78, 5.53], [5.59, 7.31, 6.11], [8.11, 11.23, 8.11], [4.16, 10.14, 10.18], [9.32, 3.71, 2.62], [10.49, 10.78, 9.61], [3.69, 1.45, 10.39], [9.41, 6.37, 9.25], [10.64, 6.74, 6.25], [2.33, 3.57, 10.95], [3.93, 5.42, 7.02], [10.62, 3.64, 0.1], [0.9, 8.69, 4.96], [10.86, 8.27, 10.86], [3.31, 9.69, 4.31], [4.23, 5.33, 1.65], [6.78, 3.74, 7.96]], "Si": [[3.68, 3.09, 10.21], [5.68, 1.84, 4.7], [2.47, 8.32, 4.53], [4.12, 6.99, 6.79], [1.06, 11.07, 1.91], [3.62, 11.03, 3.43], [9.67, 10.37, 3.48], [5.45, 5.05, 0.55], [10.24, 1.6, 5.3], [4.13, 0.31, 9.35]], "W": [[8.05, 4.82, 8.59], [8.89, 0.32, 9.66], [7.24, 8.2, 7.14], [9.03, 3.97, 0.84], [6.56, 6.49, 4.42], [10.65, 8.47, 6.0], [1.66, 3.08, 5.12]], "Zn": [[1.06, 5.03, 10.85], [0.94, 2.09, 10.86], [2.41, 4.69, 8.04], [1.6, 1.02, 7.6], [10.83, 5.83, 8.01], [10.55, 2.59, 8.14], [5.04, 3.76, 7.09]]}}, "density": {"method": "The volume that VASP's r²SCAN+rVV10 gave after the learned potential's quench.", "known_error": "It was 4% from the measured density (root mean square) in 45 oxide glasses and dense films.", "g_per_cm3": 4.57}, "thermal_conductivity": {"method": "Calculated by the harmonic theory of Allen and Feldman, in r²SCAN+rVV10 without spin, by our plane-wave PAW DFT code. That relaxed the cell's atoms again at its volume, to 0.003 eV/Å, and found its force constants by perturbation theory, at 500 eV and Γ. They were interpolated to 4×4×4 wavevectors, with the long-ranged forces of the Born charges. A mode's diffusivity sums its couplings to the others by the heat flux, and we gave that sum's delta function a Gaussian's standard deviation of 1.1 meV, which is four spacings of the lower half of the modes. The modes have Bose–Einstein statistics, and the structure is frozen at every temperature. Anharmonicity, the long free paths of sound waves, any electrons' heat and a film's interfaces are left out.", "known_error": "It usually reads low, and it failed its check on films. For about 55 bulk oxide glasses at room temperature, it gave a median 0.8 of the measured value, and 0.65 to 1.1 for eight in ten. About a quarter of those were measured as diffusivities, which we multiplied by our own heat capacities. For 19 oxide and nitride films the median was 0.8 too, but that range was 0.5 to 1.6, and it predicted the changes between one laboratory's films no better than assuming none. In–Zn and In–Ga–Zn oxides read 0.45 to 0.75, and no oxide of Hf or Zr could be checked. Other temperatures are nearly unchecked, and the cold values can be much lower still, as Si₃N₄'s was at 100 K.", "at_300_k_w_per_m_k": 0.572, "along_x_y_and_z_at_300_k_w_per_m_k": [0.543, 0.595, 0.578], "by_temperature_w_per_m_k": {"100 K": 0.351, "150 K": 0.443, "200 K": 0.501, "250 K": 0.542, "300 K": 0.572, "400 K": 0.612, "500 K": 0.636, "600 K": 0.652}}, "dielectric_response": {"method": "Perturbation theory in r²SCAN+rVV10 by our DFT code, on a shifted 2×2×2 mesh, with the ions' part from the harmonic modes at Γ. One soft mode can dominate that part in a cell.", "known_error": "These weren't themselves checked against measurements. In 356 oxide cells both constants were a median 2% above those of a method in VASP, whose static constant erred by about 25% against measured oxides. That one was 1.6 to 1.8 times too high for five of nine films with much La or Zr, and only 0.4 to 0.6 of the four highest measured constants, those of Nb₂O₅, SrTa₂O₆, LaLuO₃ and a bismuth borate.", "electronic_dielectric_constant": 3.09, "static_dielectric_constant": 8.47, "mean_born_charges_e": {"Ga": 3.0, "O": -1.82, "Si": 3.47, "W": 4.93, "Zn": 2.09}}, "run_times": ["r²SCAN+rVV10 relaxation, perturbation theory with a field and Allen–Feldman sums in our DFT code (102 atoms): 619 s on 16 vCPUs (AMD EPYC)."]}